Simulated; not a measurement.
{"title": "an adsorbed TaCl₂ taking Cl from the terrace, and leaving as TaCl₃, on Ta(110) with 6 Cl on the cell's terrace", "sort": "a metal adatom's uptake of a ligand, and its desorption", "process": "chemical etching, by neutral molecules or atoms in a vacuum, with no ions, light or solvent", "equation": "*TaCl₂ + *Cl → TaCl₃(g)", "notation": "A star marks an atom or group that is bound to the metal, and (g) one molecule in the gas. The adatom is written with every ligand that touches it, whether or not that also touches the terrace.", "surface": "Ta(110), with one Ta adatom as *TaCl₂, and 6 further Cl on the terrace in each cell (4.9 per nm²). A learned potential relaxed 240 arrangements, and DFT 3 of the lowest that have just those ligands on the adatom, a further Cl near it and a whole terrace. The lowest that kept those ligands and the terrace in DFT began the search for paths. But the energies count from a form that r²SCAN+rVV10 puts about 0.06 eV lower. It came from a later check, which compared the minima that DFT had already met with any new ones that a learned potential proposed and DFT relaxed, with the further Cl at any distance. Another may be lower still.", "series": [{"series": "A metal's adatom takes a ligand from the terrace and desorbs (the element that it takes: Cl; the atoms of that element that it already has: 2; its other ligands, which are O atoms: 0; the atoms of that element on the cell's terrace: 6)", "what_changes": "the metal and its face", "here": "Ta on Ta(110)"}, {"series": "A metal's adatom takes a ligand from the terrace and desorbs (the metal and its face: Ta on Ta(110); the element that it takes: Cl; its other ligands, which are O atoms: 0; the atoms of that element on the cell's terrace: 6)", "what_changes": "the atoms of that element that it already has", "here": 2}, {"series": "A metal's adatom takes a ligand from the terrace and desorbs (the metal and its face: Ta on Ta(110); the element that it takes: Cl; the atoms of that element that it already has: 2; the atoms of that element on the cell's terrace: 6)", "what_changes": "its other ligands, which are O atoms", "here": 0}, {"series": "A metal's adatom takes a ligand from the terrace and desorbs (the metal and its face: Ta on Ta(110); the element that it takes: Cl; the atoms of that element that it already has: 2; its other ligands, which are O atoms: 0)", "what_changes": "the atoms of that element on the cell's terrace", "here": 6}], "method": {"slab": "The slab was cut from the bulk crystal, with 4 atomic layers. The lowest 2 are held at the bulk's places. For this record DFT relaxed all but the 32 held atoms of the slab's 73 (Ta₆₅Cl₈), in a periodic cell of 11.41 by 11.41 Å at 109° (1.23 nm²) that is 22.5 Å high.", "dft": "Plane-wave PAW DFT in our DFT code, with a cutoff of 510 eV (around which the plane waves fade out), a 3×3 mesh of k-points shifted from Γ by 0.5 and 0.5 of a step, Gaussian smearing of 0.2 eV and a dipole correction. Each gas is one molecule in a box, at the same cutoff. Structures were converged on r²SCAN+rVV10's own forces, to 0.03 eV/Å unless a doubt says otherwise, by our optimiser, in which a learned potential only chooses the next point. Each energy is then a single point with a search for lower electronic states, magnetic ones included. The values in rev-vdW-DF2 and RPBE are such single points on r²SCAN+rVV10's structures, and not those methods' own minima or saddles. RPBE has no dispersion term, so can put a state that dispersion binds, as it does a large adsorbed molecule, far too high. VASP 6.6.1 repeated some of r²SCAN+rVV10's single points, with its own PAW datasets and a cutoff of 600 eV.", "search": "Paths were searched with the potential PET-MAD (PET-MAD-S 1.6, learned from r²SCAN without spin), with D3(BJ) added. From 4 choices of reacting atoms it relaxed 380 poses with the bonds half made, tried to climb from 10 of them to saddles, and drove the bonds from 40 other starts, and found 40 paths, repeats included. The choices were of these sorts: with Cl pulled along the terrace; with Cl pulled off the terrace. One of the lowest paths was then tried in DFT. Each saddle has a negative curvature in DFT, and was followed down on both sides. A lower path, or another reaction altogether, may exist. Beside those counts, a second search from 47 new starts, with another learned potential, offered DFT three further paths. A further search with the first potential set a terrace's Cl down all around the group, and pulled it in from 5 places where it came to rest. DFT's choice at that stage came from this last search, and the count of DFT's tries is of its paths alone. The path from those searches leaves out a move of over 1 Å on the terrace. So a learned potential tried 236 hops, turns and uptakes, in search of a whole route, with any minima that the terrace's symmetry or an exchange of like atoms relates taken as one. DFT sized 4 routes, by a few steps of relaxation at new minima, and across the proposed modes of new saddles. The record gives the best that DFT then followed, with each saddle converged and followed down on both sides, and from intermediate 5 on it's the earlier path. Not every saddle's vibrations were calculated, and at those without, only a few directions were tested for a second negative curvature.", "zero_point_terms": "They are harmonic, from the vibrations of 8 atoms at and around the reacting bonds, with all the others held.", "warnings": "The optimiser's points go through the program's interface for dynamics, which can warn of a trajectory's energy whenever the search jumps to an unrelated structure. A real change of electronic state at a given structure shows against its single point, and is then listed as a doubt."}, "known_errors": ["This sort of step hasn't been checked against measurements. In a related check of 14 measured bonds of H, O, Cl and I atoms to metals, r²SCAN+rVV10 overbound by a mean 12% (28% in the four with a halogen), where RPBE erred by 5%.", "In 25 such steps whose site and path were searched again, from other seeds and harder, the barrier moved by a mean 0.09 eV (16%). It fell by 0.1 to 0.2 eV in four, and rose by 0.1 to 0.5 eV in six. ", "Energies are electronic ones, extrapolated to no smearing, with no zero-point, thermal or entropy terms and no spin–orbit coupling. They hold for this slab and coverage, and the slab's size wasn't varied for this case.", "The adatom stands for one that a step edge, an ion or earlier etching has supplied, and the cost of making it isn't included. Real metals often etch through a thicker reacted layer, or as dimers and trimers, which weren't calculated."], "doubts": ["Some of these results are doubtful; see the notes after them."], "reacting_bonds": {"mechanism_searched": "The adatom binds one more Cl, which may also stay bound to the terrace. The path ends at the adsorbed TaCl₃, if that has a minimum, and the desorption is then given only as an energy.", "bonds_to_form": ["Ta65–Cl68"], "bonds_free_to_break_or_stay": ["Ta56–Cl68", "Ta57–Cl68", "Ta60–Cl68"]}, "outcome": "6 saddles were found on the path. The step's largest rise is from the surface before the step to the products apart. The path's end is barely a minimum, and would hardly last. The new bond forms over another saddle than the barrier's, which r²SCAN+rVV10 puts at +0.49 eV from the surface before the step. At the path's end the new ligand is on 3 terrace atoms.", "values": [{"quantity": "barrier", "definition": "The energy of saddle 4 less that of the surface before the step. It's the path's largest rise from a minimum to a later saddle. Each method takes its own largest such value, among the sound states that it calculated, so in RPBE it's from the surface before the step to saddle 6.", "eV": {"r²SCAN+rVV10": 0.78, "rev-vdW-DF2": 0.69, "RPBE": 0.71}, "agreement": "The slab's 2 methods with dispersion span 0.09 eV, or 12% of r²SCAN+rVV10's value.", "zero_point_term_to_add_eV": {"r²SCAN+rVV10": -0.01}}, {"quantity": "reverse barrier", "definition": "The energy of saddle 4 less that of the path's end. It's the largest such rise on the way back from the path's end, from a minimum that has the new bond, and before any clearly lower one that lacks it. Each method takes its own largest such value, among the sound states that it calculated, so in RPBE it's from the path's end to saddle 6.", "eV": {"r²SCAN+rVV10": 0.32, "rev-vdW-DF2": 0.21, "RPBE": 0.04}, "agreement": "The slab's 2 methods with dispersion span 0.11 eV, or 34% of r²SCAN+rVV10's value.", "zero_point_term_to_add_eV": {"r²SCAN+rVV10": -0.01}}, {"quantity": "largest rise", "definition": "Each method's own largest rise from one state to a later one, between the reactants and the products, among the states that it calculated. In r²SCAN+rVV10 it's from the surface before the step to the products apart.", "eV": {"r²SCAN+rVV10": 5.16, "rev-vdW-DF2": 4.91, "RPBE": 3.18, "r²SCAN+rVV10 in VASP": 5.17}, "agreement": "The slab's 2 methods with dispersion span 0.25 eV, or 5% of r²SCAN+rVV10's value.", "zero_point_term_to_add_eV": {"r²SCAN+rVV10": -0.04}}, {"quantity": "reaction energy", "definition": "The energy of the products apart less that of the surface before the step. It's negative where the step releases energy. The surface after is the lowest of 4 relaxed forms.", "eV": {"r²SCAN+rVV10": 5.16, "rev-vdW-DF2": 4.91, "RPBE": 3.18, "r²SCAN+rVV10 in VASP": 5.17}, "agreement": "The slab's 2 methods with dispersion agree on the sign, and span 0.25 eV, or 5% of r²SCAN+rVV10's value. RPBE, without dispersion, has the same sign as r²SCAN+rVV10.", "zero_point_term_to_add_eV": {"r²SCAN+rVV10": -0.04}}, {"quantity": "reaction energy before anything leaves", "definition": "The energy of the path's end less that of the surface before the step. The path's end may not be the adsorbed product's lowest form.", "eV": {"r²SCAN+rVV10": 0.46, "rev-vdW-DF2": 0.48, "RPBE": 0.68, "r²SCAN+rVV10 in VASP": 0.48}, "agreement": "The slab's 2 methods with dispersion agree on the sign, and span 0.02 eV, or 4% of r²SCAN+rVV10's value. RPBE, without dispersion, has the same sign as r²SCAN+rVV10.", "zero_point_term_to_add_eV": {"r²SCAN+rVV10": 0.0}}, {"quantity": "desorption energy of what leaves", "definition": "The energy of the products apart less that of the path's end. It includes the surface's relaxation afterwards, and no barrier to it was searched for. The path's end may not be the adsorbed product's lowest form.", "eV": {"r²SCAN+rVV10": 4.69, "rev-vdW-DF2": 4.43, "RPBE": 2.5, "r²SCAN+rVV10 in VASP": 4.7}, "agreement": "The slab's 2 methods with dispersion agree on the sign, and span 0.26 eV, or 6% of r²SCAN+rVV10's value. RPBE, without dispersion, has the same sign as r²SCAN+rVV10.", "zero_point_term_to_add_eV": {"r²SCAN+rVV10": -0.03}}, {"quantity": "reaction energy to the lowest adsorbed product found", "definition": "The energy of the lowest adsorbed product of a separate search, to which no path is given, less that of the surface before the step. In it the adatom is on 3 terrace atoms, and has Cl at 2.35 Å (on 1 terrace atom), Cl at 2.56 Å (on 3 terrace atoms) and Cl at 2.58 Å (on 3 terrace atoms).", "eV": {"r²SCAN+rVV10": 0.34, "rev-vdW-DF2": 0.39, "RPBE": 0.58, "r²SCAN+rVV10 in VASP": 0.35}, "agreement": "The slab's 2 methods with dispersion agree on the sign, and span 0.05 eV, or 15% of r²SCAN+rVV10's value. RPBE, without dispersion, has the same sign as r²SCAN+rVV10."}, {"quantity": "desorption energy from the lowest adsorbed product found", "definition": "The energy of the products apart less that of this adsorbed product. No barrier to it was searched for.", "eV": {"r²SCAN+rVV10": 4.82, "rev-vdW-DF2": 4.52, "RPBE": 2.6, "r²SCAN+rVV10 in VASP": 4.82}, "agreement": "The slab's 2 methods with dispersion agree on the sign, and span 0.30 eV, or 6% of r²SCAN+rVV10's value. RPBE, without dispersion, has the same sign as r²SCAN+rVV10."}], "rate_constants": {"about": "log₁₀ of rates in s⁻¹ over one saddle at one site, by harmonic transition-state theory. Each takes its method's energies, and r²SCAN+rVV10's quantum vibrations of the atoms that the zero-point terms cover, with those under 50 cm⁻¹ raised to that. The spread is that of the methods with dispersion. It isn't the whole error, since tunnelling, other paths, anharmonic motion and the other atoms' entropy are left out. None is given where a barrier is too low for the theory, or from a molecule that the method binds by under 3kT. They haven't been checked against measurements, and aren't rates of growth or etching.", "tables": [{"of": "From the surface before the step over saddle 4. The products lie above this saddle, so the whole step can be far slower.", "rates": [{"celsius": 25, "log10_per_second": {"r²SCAN+rVV10": -0.3, "rev-vdW-DF2": 1.3, "RPBE": 1.1}, "spread_in_decades": 1.6}, {"celsius": 250, "log10_per_second": {"r²SCAN+rVV10": 5.4, "rev-vdW-DF2": 6.3, "RPBE": 6.2}, "spread_in_decades": 0.9}, {"celsius": 600, "log10_per_second": {"r²SCAN+rVV10": 8.4, "rev-vdW-DF2": 8.9, "RPBE": 8.9}, "spread_in_decades": 0.5}]}, {"of": "Backwards from the path's end over saddle 4.", "rates": [{"celsius": 25, "log10_per_second": {"r²SCAN+rVV10": 7.5, "rev-vdW-DF2": 9.3, "RPBE": null}, "spread_in_decades": 1.8}, {"celsius": 250, "log10_per_second": {"r²SCAN+rVV10": 9.8, "rev-vdW-DF2": 10.8, "RPBE": null}, "spread_in_decades": 1.0}, {"celsius": 600, "log10_per_second": {"r²SCAN+rVV10": 11.0, "rev-vdW-DF2": 11.7, "RPBE": null}, "spread_in_decades": 0.7}]}]}, "notes": ["In the surface after the step the other adsorbed Cl atoms are in the lowest arrangement that was relaxed for this record, so the energies to the gas include their rearranging."], "states": {"about": "All of these are r²SCAN+rVV10's, unless a key names another method. An atom's number is its place in the cell, and a bonded neighbour is any atom within about 1.3 times the sum of the covalent radii, which at a saddle can be a mere contact. Energies count from the surface before the step, with any arriving gas far away. An imaginary wavenumber is from DFT's curvature along a direction that the optimiser's model gave, so its size is a lower limit. Where a molecule has no bound empty level, its LUMO is a state of its box. A d band's centre is taken from 10 eV below the Fermi level to 5 eV above. The dipole is the whole cell's, and is positive where its positive end is on top.", "in_order": [{"state": "the surface before the step", "is": "a minimum", "energy_eV": 0.0, "lengths_Å": {"Ta65–Cl68": 3.63, "Ta56–Cl68": 4.01, "Ta57–Cl68": 2.53, "Ta60–Cl68": 4.6}, "bonded_neighbours_Å": {"Ta56": "Cl67 2.57, 11 Ta at 2.81 to 3.41", "Ta57": "Cl68 2.53, 10 Ta at 2.75 to 3.35", "Ta60": "Cl69 2.55, 10 Ta at 2.72 to 3.43", "Ta65": "Cl66 2.39, Cl67 2.39, Ta52 2.61, Ta53 2.73, Ta49 2.98, Ta56 3.00", "Cl68": "Ta57 2.53, Ta58 2.57, Ta53 2.58"}, "bader_charges_e": {"Ta56": 0.34, "Ta57": 0.19, "Ta60": 0.09, "Ta65": 0.61, "Cl68": -0.72}, "work_function_eV": 4.13, "d_band_centres_from_the_fermi_level_eV": {"Ta56": 0.56, "Ta57": 0.49, "Ta60": 0.53, "Ta65": 0.43}, "dipole_e_Å": 0.59}, {"state": "the path's start", "is": "a minimum", "energy_eV": 0.0, "lengths_Å": {"Ta65–Cl68": 3.63, "Ta56–Cl68": 4.01, "Ta57–Cl68": 2.53, "Ta60–Cl68": 4.6}}, {"state": "saddle 1", "is": "a saddle", "energy_eV": 0.5, "lengths_Å": {"Ta65–Cl68": 3.63, "Ta56–Cl68": 4.05, "Ta57–Cl68": 2.56, "Ta60–Cl68": 4.64}, "angles_deg": {"Ta56–Cl68–Ta65": 45, "Ta57–Cl68–Ta65": 100, "Ta60–Cl68–Ta65": 81}, "imaginary_wavenumber_per_cm": 80, "bonded_neighbours_Å": {"Ta56": "Cl67 2.56, 11 Ta at 2.82 to 3.40", "Ta57": "Cl68 2.56, 10 Ta at 2.75 to 3.32", "Ta60": "Cl69 2.55, 10 Ta at 2.79 to 3.41", "Ta65": "Cl66 2.40, Cl67 2.40, Ta52 2.62, Ta53 2.73, Ta49 2.99, Ta56 2.99", "Cl68": "Ta58 2.55, Ta57 2.56, Ta53 2.58"}, "bader_charges_e": {"Ta56": 0.35, "Ta57": 0.16, "Ta60": 0.12, "Ta65": 0.6, "Cl68": -0.72}, "work_function_eV": 4.17, "dipole_e_Å": 0.57, "other_bonds_since_the_reactants": "Ta54–Cl72 and Ta58–Cl72 parted"}, {"state": "intermediate 1", "is": "a minimum", "energy_eV": 0.1, "lengths_Å": {"Ta65–Cl68": 3.63, "Ta56–Cl68": 4.02, "Ta57–Cl68": 2.55, "Ta60–Cl68": 4.62}, "other_bonds_since_the_reactants": "Ta59–Cl73 and Ta60–Cl72 formed, and Ta54–Cl72, Ta58–Cl72 and Ta62–Cl73 parted"}, {"state": "saddle 2", "is": "a saddle", "energy_eV": 0.26, "lengths_Å": {"Ta65–Cl68": 3.61, "Ta56–Cl68": 4.02, "Ta57–Cl68": 2.55, "Ta60–Cl68": 4.61}, "angles_deg": {"Ta56–Cl68–Ta65": 46, "Ta57–Cl68–Ta65": 100, "Ta60–Cl68–Ta65": 82}, "imaginary_wavenumber_per_cm": 74, "bonded_neighbours_Å": {"Ta56": "Cl67 2.59, 11 Ta at 2.84 to 3.38", "Ta57": "Cl68 2.55, 10 Ta at 2.75 to 3.35", "Ta60": "Cl69 2.58, Cl72 2.60, 10 Ta at 2.82 to 3.37", "Ta65": "Cl67 2.39, Cl66 2.39, Ta52 2.62, Ta53 2.72, Ta49 2.97, Ta56 3.01", "Cl68": "Ta57 2.55, Ta58 2.56, Ta53 2.59"}, "bader_charges_e": {"Ta56": 0.36, "Ta57": 0.12, "Ta60": 0.29, "Ta65": 0.61, "Cl68": -0.72}, "work_function_eV": 4.12, "dipole_e_Å": 0.59, "other_bonds_since_the_reactants": "Ta54–Cl70, Ta59–Cl73 and Ta60–Cl72 formed, and Ta51–Cl70, Ta54–Cl72 and Ta58–Cl72 parted"}, {"state": "intermediate 2", "is": "a minimum", "energy_eV": 0.21, "lengths_Å": {"Ta65–Cl68": 3.6, "Ta56–Cl68": 4.04, "Ta57–Cl68": 2.55, "Ta60–Cl68": 4.62}, "other_bonds_since_the_reactants": "Ta54–Cl70, Ta59–Cl73 and Ta60–Cl72 formed, and Ta51–Cl70, Ta54–Cl72 and Ta58–Cl72 parted"}, {"state": "saddle 3", "is": "a saddle", "energy_eV": 0.58, "lengths_Å": {"Ta65–Cl68": 3.59, "Ta56–Cl68": 4.05, "Ta57–Cl68": 2.55, "Ta60–Cl68": 4.65}, "angles_deg": {"Ta56–Cl68–Ta65": 46, "Ta57–Cl68–Ta65": 102, "Ta60–Cl68–Ta65": 82}, "imaginary_wavenumber_per_cm": 78, "bonded_neighbours_Å": {"Ta56": "Cl67 2.58, 11 Ta at 2.84 to 3.39", "Ta57": "Cl68 2.55, 10 Ta at 2.77 to 3.38", "Ta60": "Cl69 2.57, Cl72 2.59, 10 Ta at 2.81 to 3.40", "Ta65": "Cl67 2.40, Cl66 2.41, Ta52 2.62, Ta53 2.72, Ta49 2.94, Ta56 3.04", "Cl68": "Ta57 2.55, Ta58 2.56, Ta53 2.58"}, "bader_charges_e": {"Ta56": 0.37, "Ta57": 0.14, "Ta60": 0.28, "Ta65": 0.59, "Cl68": -0.72}, "work_function_eV": 4.16, "dipole_e_Å": 0.57, "other_bonds_since_the_reactants": "Ta54–Cl70, Ta59–Cl73 and Ta60–Cl72 formed, and Ta51–Cl70, Ta54–Cl72, Ta58–Cl72, Ta61–Cl71 and Ta62–Cl73 parted"}, {"state": "intermediate 3", "is": "a minimum", "energy_eV": 0.07, "lengths_Å": {"Ta65–Cl68": 3.59, "Ta56–Cl68": 4.06, "Ta57–Cl68": 2.55, "Ta60–Cl68": 4.63}, "bonded_neighbours_Å": {"Ta56": "Cl67 2.59, 11 Ta at 2.85 to 3.43", "Ta57": "Cl68 2.55, 10 Ta at 2.78 to 3.43", "Ta60": "Cl69 2.57, Cl72 2.58, 10 Ta at 2.82 to 3.43", "Ta65": "Cl67 2.40, Cl66 2.40, Ta52 2.62, Ta53 2.72, Ta49 2.95, Ta56 3.02", "Cl68": "Ta57 2.55, Ta58 2.56, Ta53 2.58"}, "bader_charges_e": {"Ta56": 0.37, "Ta57": 0.14, "Ta60": 0.26, "Ta65": 0.61, "Cl68": -0.72}, "work_function_eV": 4.11, "dipole_e_Å": 0.61, "other_bonds_since_the_reactants": "Ta51–Cl71, Ta54–Cl70, Ta59–Cl73, Ta60–Cl72 and Ta63–Cl71 formed, and Ta51–Cl70, Ta54–Cl72, Ta58–Cl72, Ta61–Cl71 and Ta62–Cl73 parted"}, {"state": "saddle 4", "is": "a saddle", "energy_eV": 0.78, "lengths_Å": {"Ta65–Cl68": 3.28, "Ta56–Cl68": 3.13, "Ta57–Cl68": 2.41, "Ta60–Cl68": 3.6}, "angles_deg": {"Ta56–Cl68–Ta65": 58, "Ta57–Cl68–Ta65": 122, "Ta60–Cl68–Ta65": 108}, "imaginary_wavenumber_per_cm": 82, "bonded_neighbours_Å": {"Ta56": "Cl67 2.66, 11 Ta at 2.84 to 3.56", "Ta57": "Cl68 2.41, 10 Ta at 2.77 to 3.56", "Ta60": "Cl72 2.57, Cl69 2.59, 10 Ta at 2.81 to 3.39", "Ta65": "Cl66 2.38, Cl67 2.41, Ta52 2.60, Ta53 2.79, Ta49 2.93, Ta56 3.09", "Cl68": "Ta57 2.41, Ta53 2.69"}, "bader_charges_e": {"Ta56": 0.33, "Ta57": 0.16, "Ta60": 0.32, "Ta65": 0.64, "Cl68": -0.7}, "work_function_eV": 4.17, "dipole_e_Å": 0.57, "other_bonds_since_the_reactants": "Ta51–Cl71, Ta54–Cl70, Ta59–Cl73, Ta60–Cl72 and Ta63–Cl71 formed, and Ta51–Cl70, Ta54–Cl72, Ta58–Cl68, Ta58–Cl72, Ta61–Cl71 and Ta62–Cl73 parted"}, {"state": "intermediate 4", "is": "a minimum", "energy_eV": 0.53, "lengths_Å": {"Ta65–Cl68": 3.64, "Ta56–Cl68": 2.65, "Ta57–Cl68": 2.44, "Ta60–Cl68": 2.66}, "other_bonds_since_the_reactants": "Ta51–Cl71, Ta54–Cl70, Ta59–Cl73, Ta60–Cl72 and Ta63–Cl71 formed, and Ta51–Cl70, Ta53–Cl68, Ta54–Cl72, Ta58–Cl68, Ta58–Cl72, Ta61–Cl71 and Ta62–Cl73 parted"}, {"state": "saddle 5", "is": "a saddle", "energy_eV": 0.59, "lengths_Å": {"Ta65–Cl68": 3.62, "Ta56–Cl68": 2.62, "Ta57–Cl68": 2.46, "Ta60–Cl68": 2.67}, "angles_deg": {"Ta56–Cl68–Ta65": 61, "Ta57–Cl68–Ta65": 109, "Ta60–Cl68–Ta65": 129}, "imaginary_wavenumber_per_cm": 73, "bonded_neighbours_Å": {"Ta56": "Cl68 2.62, Cl67 2.72, 11 Ta at 2.84 to 3.53", "Ta57": "Cl68 2.46, 10 Ta at 2.75 to 3.53", "Ta60": "Cl72 2.59, Cl69 2.65, Cl68 2.67, 10 Ta at 2.84 to 3.38", "Ta65": "Cl66 2.37, Cl67 2.42, Ta52 2.62, Ta53 2.77, Ta49 2.81, Ta56 3.29", "Cl68": "Ta57 2.46, Ta56 2.62, Ta60 2.67"}, "bader_charges_e": {"Ta56": 0.35, "Ta57": 0.07, "Ta60": 0.45, "Ta65": 0.56, "Cl68": -0.71}, "work_function_eV": 4.09, "dipole_e_Å": 0.62, "other_bonds_since_the_reactants": "Ta51–Cl71, Ta54–Cl70, Ta59–Cl73, Ta60–Cl72 and Ta63–Cl71 formed, and Ta51–Cl70, Ta53–Cl68, Ta54–Cl72, Ta58–Cl68, Ta58–Cl72, Ta61–Cl71 and Ta62–Cl73 parted"}, {"state": "intermediate 5", "is": "a minimum", "energy_eV": 0.45, "lengths_Å": {"Ta65–Cl68": 3.59, "Ta56–Cl68": 2.58, "Ta57–Cl68": 2.5, "Ta60–Cl68": 2.69}, "other_bonds_since_the_reactants": "Ta51–Cl67, Ta51–Cl71, Ta52–Cl67, Ta54–Cl70, Ta59–Cl73, Ta60–Cl72 and Ta63–Cl71 formed, and Ta51–Cl70, Ta53–Cl68, Ta54–Cl72, Ta58–Cl68, Ta58–Cl72, Ta61–Cl71 and Ta62–Cl73 parted"}, {"state": "saddle 6", "is": "a saddle", "energy_eV": 0.49, "lengths_Å": {"Ta65–Cl68": 3.07, "Ta56–Cl68": 2.59, "Ta57–Cl68": 2.53, "Ta60–Cl68": 3.08}, "angles_deg": {"Ta56–Cl68–Ta65": 73, "Ta57–Cl68–Ta65": 120, "Ta60–Cl68–Ta65": 133}, "imaginary_wavenumber_per_cm": 57, "bonded_neighbours_Å": {"Ta56": "Cl68 2.59, Cl67 2.65, 11 Ta at 2.79 to 3.48", "Ta57": "Cl68 2.53, 10 Ta at 2.76 to 3.48", "Ta60": "Cl72 2.57, Cl69 2.62, Cl68 3.08, 10 Ta at 2.82 to 3.36", "Ta65": "Cl66 2.35, Cl67 2.50, Cl68 3.07, Ta52 2.66, Ta53 2.70, Ta49 2.78, Ta56 3.39", "Cl68": "Ta57 2.53, Ta56 2.59, Ta53 2.81, Ta65 3.07, Ta60 3.08"}, "bader_charges_e": {"Ta56": 0.3, "Ta57": 0.05, "Ta60": 0.36, "Ta65": 0.55, "Cl68": -0.74}, "work_function_eV": 3.93, "dipole_e_Å": 0.73, "other_bonds_since_the_reactants": "Ta51–Cl67, Ta51–Cl71, Ta52–Cl67, Ta54–Cl70, Ta59–Cl73, Ta60–Cl72 and Ta63–Cl71 formed, and Ta51–Cl70, Ta54–Cl72, Ta58–Cl68, Ta58–Cl72, Ta61–Cl71 and Ta62–Cl73 parted"}, {"state": "the path's end", "is": "a minimum", "energy_eV": 0.46, "lengths_Å": {"Ta65–Cl68": 2.66, "Ta56–Cl68": 2.62, "Ta57–Cl68": 2.65, "Ta60–Cl68": 3.46}, "bonded_neighbours_Å": {"Ta56": "Cl68 2.62, Cl67 2.64, 11 Ta at 2.83 to 3.39", "Ta57": "Cl68 2.65, 10 Ta at 2.79 to 3.39", "Ta60": "Cl72 2.57, Cl69 2.60, 10 Ta at 2.80 to 3.36", "Ta65": "Cl66 2.34, Cl67 2.54, Cl68 2.66, Ta53 2.66, Ta52 2.69, Ta49 2.82, Ta56 3.35", "Cl68": "Ta56 2.62, Ta57 2.65, Ta65 2.66, Ta53 2.69"}, "bader_charges_e": {"Ta56": 0.31, "Ta57": 0.05, "Ta60": 0.31, "Ta65": 0.63, "Cl68": -0.76}, "work_function_eV": 3.93, "dipole_e_Å": 0.73, "other_bonds_since_the_reactants": "Ta51–Cl67, Ta51–Cl71, Ta52–Cl67, Ta54–Cl70, Ta59–Cl73, Ta60–Cl72 and Ta63–Cl71 formed, and Ta51–Cl70, Ta54–Cl72, Ta58–Cl68, Ta58–Cl72, Ta61–Cl71 and Ta62–Cl73 parted"}, {"state": "the surface after the step", "is": "a minimum", "bonded_neighbours_Å": {"Ta56": "Cl69 2.51, 10 Ta at 2.74 to 3.53", "Ta57": "Cl69 2.51, 10 Ta at 2.72 to 3.53", "Ta60": "10 Ta at 2.77 to 3.34, Cl69 3.05"}, "bader_charges_e": {"Ta56": 0.09, "Ta57": 0.1, "Ta60": -0.02}, "work_function_eV": 4.35, "dipole_e_Å": 0.46}, {"state": "the leaving gas", "is": "a molecule of TaCl₃", "lengths_Å": {"Ta65–Cl68": 2.25}, "bonded_neighbours_Å": {"Ta65": "Cl67 2.24, Cl66 2.25, Cl68 2.25", "Cl68": "Ta65 2.25"}, "bader_charges_e": {"Ta65": 1.7, "Cl68": -0.57}, "homo_lumo_gap_eV": {"r²SCAN+rVV10": 1.73}}]}, "structures": {"about": "Positions in Å of the reacting groups and the atoms that hold them, with the vacuum along +z. The minima and saddles are r²SCAN+rVV10's. The slab is periodic in its plane, so two bonded atoms may be printed a cell apart.", "the path's start": "Ta49 3.89 5.39 13.05; Ta51 5.72 0.04 12.86; Ta52 4.70 2.63 12.74; Ta53 6.68 5.34 12.98; Ta56 7.63 2.65 13.05; Ta57 9.62 5.34 12.85; Ta58 8.55 8.05 13.05; Ta60 10.46 2.61 12.94; Ta65 5.56 3.78 14.92; Cl66 3.76 5.16 15.65; Cl67 7.54 2.64 15.62; Cl68 8.27 6.20 14.81", "saddle 1": "Ta49 3.88 5.39 13.05; Ta51 5.69 0.03 12.86; Ta52 4.70 2.64 12.75; Ta53 6.67 5.35 12.96; Ta56 7.62 2.66 13.05; Ta57 9.60 5.32 12.84; Ta58 8.56 8.03 12.99; Ta60 10.46 2.64 12.91; Ta65 5.58 3.80 14.93; Cl66 3.78 5.21 15.64; Cl67 7.55 2.60 15.61; Cl68 8.25 6.26 14.79", "saddle 2": "Ta49 3.84 5.37 13.03; Ta51 5.75 -0.01 12.86; Ta52 4.73 2.63 12.75; Ta53 6.64 5.37 12.95; Ta56 7.59 2.69 13.04; Ta57 9.58 5.30 12.85; Ta58 8.50 8.02 12.96; Ta60 10.51 2.65 13.03; Ta65 5.54 3.84 14.92; Cl66 3.74 5.25 15.62; Cl67 7.52 2.70 15.63; Cl68 8.22 6.25 14.79", "saddle 3": "Ta49 3.83 5.40 13.02; Ta51 5.73 0.05 12.81; Ta52 4.70 2.66 12.77; Ta53 6.65 5.36 12.95; Ta56 7.55 2.66 13.08; Ta57 9.61 5.34 12.90; Ta58 8.55 8.01 12.97; Ta60 10.45 2.64 12.98; Ta65 5.49 3.91 14.93; Cl66 3.67 5.35 15.58; Cl67 7.46 2.75 15.65; Cl68 8.19 6.27 14.81", "saddle 4": "Ta49 3.80 5.42 13.00; Ta51 5.77 0.09 12.85; Ta52 4.64 2.66 12.74; Ta53 6.63 5.35 12.99; Ta56 7.48 2.62 13.08; Ta57 9.58 5.49 12.90; Ta58 8.52 8.08 12.92; Ta60 10.44 2.68 13.01; Ta65 5.34 3.84 14.94; Cl66 3.58 5.31 15.60; Cl67 7.00 2.25 15.68; Cl68 8.42 4.95 14.95", "saddle 5": "Ta49 3.82 5.42 12.94; Ta51 5.77 0.07 12.83; Ta52 4.65 2.67 12.83; Ta53 6.65 5.39 12.94; Ta56 7.49 2.65 13.01; Ta57 9.57 5.50 12.86; Ta58 8.51 8.04 12.94; Ta60 10.43 2.69 13.06; Ta65 5.25 4.08 14.95; Cl66 3.54 5.58 15.57; Cl67 6.48 2.06 15.47; Cl68 8.87 4.06 14.73", "saddle 6": "Ta49 3.81 5.41 12.94; Ta51 5.76 0.06 12.89; Ta52 4.66 2.69 12.88; Ta53 6.67 5.42 12.90; Ta56 7.56 2.63 12.92; Ta57 9.56 5.47 12.87; Ta58 8.52 8.04 12.94; Ta60 10.43 2.68 13.03; Ta65 5.35 4.24 14.94; Cl66 3.59 5.63 15.62; Cl67 6.12 1.86 15.01; Cl68 8.41 4.24 14.76", "the path's end": "Ta49 3.79 5.41 12.96; Ta51 5.76 0.07 12.89; Ta52 4.67 2.70 12.88; Ta53 6.66 5.44 12.86; Ta56 7.61 2.65 12.95; Ta57 9.54 5.43 12.90; Ta58 8.52 8.04 12.94; Ta60 10.46 2.66 13.00; Ta65 5.45 4.27 14.93; Cl66 3.63 5.58 15.63; Cl67 6.13 1.83 14.98; Cl68 8.11 4.38 14.86"}, "notes_on_the_results": {"doubts": ["By intermediate 3, Ta63–Cl71 formed too. The equation doesn't show that, and the energies include it."]}, "run_times": ["search for an adatom's site with the learned potential PET-MAD and D3(BJ), 2 runs (73 atoms): 303 to 344 s each on 16 vCPUs (Intel Xeon).", "r²SCAN+rVV10 relaxation in our DFT code, with the learned potential PET-MAD choosing the steps, 13 runs (69 to 73 atoms): 244 to 1,032 s each on 16 vCPUs (AMD EPYC, AMD EPYC 9755, Intel Xeon, Intel Xeon 6975P-C).", "r²SCAN+rVV10 single point in our DFT code, with a search for lower electronic states, 28 runs (69 to 73 atoms): 1,194 to 6,953 s each on 16 vCPUs (AMD EPYC, AMD EPYC 9755, AMD EPYC 9R45, Intel Xeon, Intel Xeon 6975P-C).", "r²SCAN+rVV10 relaxations of a molecule in our DFT code, from several shapes and spins (4 atoms): 2,473 s on 8 vCPUs (Intel Xeon).", "starts for a second search with the learned potential PET-MAD and D3(BJ), 2 runs (73 atoms): 106 to 137 s each on 8 vCPUs (Intel Xeon).", "searches for saddles and their ends with a learned potential, and not DFT, 7 runs (73 atoms): 29 to 79 s each on one shared H100.", "single points on a second search's paths with the learned potential PET-MAD and D3(BJ), 2 runs (73 atoms): 87 s each on 4 vCPUs (AMD EPYC).", "search for the step's paths with the learned potential PET-MAD and D3(BJ), 2 runs (73 atoms): 900 to 1,247 s each on 16 vCPUs (AMD EPYC, Intel Xeon).", "r²SCAN+rVV10 search for saddles and their ends in our DFT code, with the learned potential PET-MAD choosing the steps, 3 runs (73 atoms): 1,140 to 14,720 s each on 16 vCPUs (AMD EPYC, AMD EPYC 9755, Intel Xeon).", "relaxations with the learned potential PET-MAD and D3(BJ) (69 atoms): 206 s on 8 vCPUs (AMD EPYC).", "r²SCAN+rVV10 relaxation of a molecule in our DFT code, with the learned potential PET-MAD choosing the steps, 2 runs (4 atoms): 103 to 189 s each on 8 vCPUs (AMD EPYC).", "r²SCAN+rVV10 single point of a molecule in our DFT code, with a search for lower electronic states, 2 runs (4 atoms): 88 to 99 s each on 8 vCPUs (AMD EPYC, Intel Xeon).", "rev-vdW-DF2 single point of a molecule in our DFT code, with a search for lower electronic states (4 atoms): 151 s on 8 vCPUs (AMD EPYC).", "RPBE single point of a molecule in our DFT code, with a search for lower electronic states (4 atoms): 104 s on 8 vCPUs (AMD EPYC).", "rev-vdW-DF2 single point in our DFT code, with a search for lower electronic states, 3 runs (73 atoms): 1,124 to 1,380 s each on 16 vCPUs (AMD EPYC 9755, Intel Xeon).", "RPBE single point in our DFT code, with a search for lower electronic states, 3 runs (73 atoms): 876 to 1,485 s each on 16 vCPUs (AMD EPYC 9755, Intel Xeon 6975P-C).", "rev-vdW-DF2 single points on 3 structures in our DFT code, with a search for lower electronic states, 2 runs (73 atoms): 2,753 to 2,766 s each on 16 vCPUs (Intel Xeon, Intel Xeon 6975P-C).", "RPBE single points on 3 structures in our DFT code, with a search for lower electronic states, 2 runs (73 atoms): 1,806 to 3,092 s each on 16 vCPUs (AMD EPYC, Intel Xeon).", "r²SCAN+rVV10 force constants by finite differences in our DFT code, 10 runs (69 to 73 atoms): 3,287 to 7,623 s each on 16 vCPUs (AMD EPYC, AMD EPYC 9755, Intel Xeon).", "r²SCAN+rVV10 force constants by finite differences in our DFT code (4 atoms): 86 s on 8 vCPUs (AMD EPYC).", "search for paths from an adatom's other sides with the learned potential PET-MAD and D3(BJ) (73 atoms): 1,721 s on 16 vCPUs (AMD EPYC).", "relaxations with a learned potential, and not DFT (73 atoms): 1 s on one shared H100.", "r²SCAN+rVV10 rough relaxation of a proposed saddle across its mode in our DFT code, with the learned potential PET-MAD choosing the steps, 11 runs (73 atoms): 244 to 895 s each on 16 vCPUs (AMD EPYC 9755, Intel Xeon 6975P-C).", "r²SCAN+rVV10 rough relaxation of a proposed minimum in our DFT code, with the learned potential PET-MAD choosing the steps, 6 runs (73 atoms): 302 to 665 s each on 16 vCPUs (AMD EPYC 9755).", "rev-vdW-DF2 single points on 5 structures in our DFT code, with a search for lower electronic states (73 atoms): 6,151 s on 16 vCPUs (AMD EPYC 9755).", "RPBE single points on 5 structures in our DFT code, with a search for lower electronic states (73 atoms): 5,772 s on 16 vCPUs (AMD EPYC 9755)."]}